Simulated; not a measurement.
{"formula": "Sr6PtAu2", "space_group": "Pnnm", "property": "relaxed structure and formation energy", "method": {"name": "r²SCAN", "program": "our DFT code", "known_error": "On alloys and other crystals with few anions or none in our tests, it missed measured formation enthalpies by 0.05 eV per atom and volumes by 1.5% on average. Its competing phases and elements may have used any of our builds. Put on one zero, their energies agreed within 0.13 meV per atom in nine of ten, but about one magnetic run in fifty ended in another state."}, "notes": ["A learned potential took the relaxation's first steps, and DFT finished it. No distortion of lower symmetry was looked for, except any that an order of spins or orbitals brings, so the crystal may be unstable against one.", "The values with spin–orbit coupling rest on a further run, with no atom moved. All the others leave it out. In our tests on six compounds, our DFT code and VASP differed by 0.01 eV per atom on average in the coupling's effect on the formation energy.", "The hull is built from a list of measured and predicted phases of these elements, in the same method. Most of those were relaxed by a learned potential and then loosely by DFT, which in a few left the potential's cell as it was.", "In our tests the cohesive energies of 22 transition metals missed by 0.4 eV per atom on average, and a compound carries its elements' errors in proportion.", "The states at the Fermi level are averaged over about 0.1 eV.", "A label such as Sr1 counts that element's sites, in the structure's order.", "The formation energy is relative to fcc Sr (ferromagnetic in r²SCAN, unlike the real metal; the moments lower that metal by about 8 meV per Sr atom), fcc Pt and fcc Au."], "structure": {"cell": {"a": 7.206, "b": 7.715, "c": 13.197}, "sites": [["Sr", "4g", 0.2272, 0.326, 0], ["Sr", "8h", 0.2386, 0.8371, 0.1606], ["Pt", "2a", 0, 0, 0], ["Au", "4f", 0, 0.5, 0.177]], "relaxed_in": "r²SCAN", "before_relaxation": {"source": "a calculated one from the Alexandria database", "space_group": "Pnnm", "cell": {"a": 7.201, "b": 7.745, "c": 13.263}, "sites": [["Sr", "4g", 0.2302, 0.3256, 0], ["Sr", "8h", 0.2399, 0.8369, 0.1598], ["Pt", "2a", 0, 0, 0], ["Au", "4f", 0, 0.5, 0.1765]]}}, "values": {"formation_energy_eV_per_atom": -0.627, "energy_above_hull_meV_per_atom": 12, "cohesive_energy_eV_per_atom": 3.22, "band_gap_eV": 0.0, "states_at_fermi_level_per_eV_per_atom": 0.36, "unenhanced_sommerfeld_coefficient_mJ_per_K2_per_mol_of_atoms": 0.86, "density_g_per_cm3": 5.05, "volume_Å3_per_atom": 40.76, "magnetic_order": "none", "formation_energy_with_spin_orbit_eV_per_atom": -0.609, "band_gap_with_spin_orbit_eV": 0.0, "states_at_fermi_level_with_spin_orbit_per_eV_per_atom": 0.38, "dimensions_of_bonding": 3, "is_polar": false, "nearest_neighbours_Å": {"Sr–Pt": 3.0, "Sr–Au": 3.12}, "neighbours": {"Sr1": "1 Pt at 3.00 Å and 2 Au at 3.15 Å", "Sr2": "1 Pt at 3.00 Å and 2 Au at 3.12 Å", "Pt": "6 Sr at 3.00 Å [octahedron]", "Au": "6 Sr (4 at 3.12 and 2 at 3.15 Å) [octahedron, angles 83 to 93°]"}, "lowest_mixture_of_other_formulas": [{"formula": "Sr3Au2", "space_group": "R-3", "share_of_atoms": 0.556, "formation_energy_eV_per_atom": -0.693, "structure_is_from": "the Materials Project"}, {"formula": "Sr3Pt", "space_group": "P6_322", "share_of_atoms": 0.444, "formation_energy_eV_per_atom": -0.571, "structure_is_from": "OQMD"}], "energy_above_that_mixture_meV_per_atom": 12}, "notes_on_the_results": {"notes": ["Another structure of this formula, one from Alexandria in space group P2_1/c, lies 6 meV per atom above the crystal.", "No lower state came from starting with parallel spins."]}, "run_times": {"relaxation_and_ground_state": ["The learned potential PET-MAD, first guess at the structure, which DFT may not use (18 atoms): 15 s on 4 vCPUs (AMD EPYC).", "Our DFT code, r²SCAN single point, 2 runs (18 atoms): 23 s (48 k-points, light settings) and 93 s (18 k-points, spin-polarised) on 4 vCPUs (Intel Xeon).", "Our DFT code, r²SCAN single point, 2 runs (18 atoms, 48 k-points, spin-polarised, light settings): 25 s each on 16 vCPUs (Intel Xeon).", "Our DFT code, r²SCAN relaxation, 2 runs (18 atoms): 31 s (75 k-points, 5 steps) and 37 s (120 k-points, 2 steps) on 16 vCPUs (Intel Xeon).", "Our DFT code, r²SCAN single point with band energies (18 atoms, 64 k-points, bands at 94 k-points): 26 s on 16 vCPUs (AMD EPYC).", "Our DFT code, r²SCAN single point with density of states (18 atoms, 32 k-points, 256-point k-mesh for the density of states): 47 s on 16 vCPUs (Intel Xeon).", "Our DFT code, r²SCAN+SOC single point with density of states (18 atoms, 32 k-points, 256-point k-mesh for the density of states): 2.0 min on 16 vCPUs (Intel Xeon).", "Together these used 91 vCPU-minutes."]}}